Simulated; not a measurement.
{"formula": "K4MgNp3O12", "space_group": "Im-3m", "property": "Mössbauer parameters", "of": {"nucleus": "237Np"}, "method": {"name": "r²SCAN", "program": "dft", "known_error": "In our tests its isomer shifts missed 6 measured ones by 6 mm/s on average, of a range of 92."}, "notes": ["The parameters are for atoms at rest. They are calculated with harder PAW data than usual. Velocities are for the γ ray of 59.54 keV. They are calculated without the U, on the structure and in the magnetic order that r²SCAN+U gave. The coupling is eQVzz, for the ground level's tabulated quadrupole moment Q of +3886 mb (Stone, IAEA, INDC(NDS)-0833, 2021).", "The isomer shift is against NpAl₂, from the density at the nucleus by a straight line that is fitted to the measured shifts of 6 sites. So few sites, of which only one is in a metal, make the known error itself unsure. The one of Np(VI) was missed by 16 mm/s when it was left out of the fit. We haven't compared this nucleus's calculated couplings with measured ones.", "Spin–orbit coupling is left out, which can move the gradients at and beside Np. In our tests it moved some heavy elements' by next to nothing, and Bi's in Bi₂Se₃ by over half.", "The gradients are those of the magnetic state, whose order, uneven filling of the orbitals or slight distortion can give a site a gradient or an asymmetry that the structure's symmetry forbids.", "The line was fitted to shifts from −57 to +35 mm/s, so one outside that range may be further off.", "The remaining notes are on the crystal's structure and ground state.", "The ground state's moments on neptunium are the spins alone, without the orbital moments that spin–orbit coupling brings. The real moments on neptunium, and their order, may be quite different, or they may vanish.", "With spin–orbit coupling a gap in r²SCAN+U is usually too narrow, so it needn't be nearer the real one than the gap without.", "r²SCAN+U can choose the wrong magnetic order, or give one to a crystal that really has none."], "caution": "The crystal's structure or ground state is in some doubt; see the notes after the results.", "values": {"sites": {"Np": {"isomer_shift_mm_per_s": -62, "quadrupole_coupling_mm_per_s": null}}}, "structure": {"cell": {"a": 8.405}, "sites": [["K", "8c", 0.25, 0.25, 0.25], ["Mg", "2a", 0, 0, 0], ["Np", "6b", 0, 0.5, 0.5], ["O", "12d", 0.25, 0, 0.5], ["O", "12e", 0.2664, 0, 0]], "relaxed_in": "r²SCAN+U (U = 1 eV on Np)", "starting_structure": "a calculated one from the Alexandria database"}, "ground_state": {"method": "r²SCAN+U", "program": "dft", "energy_above_hull_meV_per_atom": 16, "magnetic_order": "antiferromagnetic"}, "notes_on_the_results": {"notes": ["At Np the calculation gives a quadrupole coupling eQVzz of +58.98 mm/s, from Vzz = +30.1 along ⟨100⟩ (towards a neighbouring O) and η = 0, with Vzz in 10²¹ V/m².", "No quadrupole coupling is given as a value, since the f shell may be partly filled, and this calculation can't be relied on for which of its orbitals are filled.", "No hyperfine field is given, since at Np it usually comes mostly from the 5f electrons' orbital moment, which needs spin–orbit coupling.", "The remaining notes are on the crystal's structure and ground state.", "The electrons with a U may settle in several states, and this is the lowest that a search found in this cell.", "The ground state's band edges weren't searched for again with spin–orbit coupling, so its gap with that may be too wide."]}, "run_times": {"this_property": ["r²SCAN single point (40 atoms, 3×3×3 k-mesh, spin-polarised): 1.7 min on 4 vCPUs (Intel Xeon).", "r²SCAN single point (40 atoms, 5×5×5 k-mesh, spin-polarised): 84 s on 16 vCPUs (Intel Xeon).", "r²SCAN single point with electric field gradients (40 atoms, 5×5×5 k-mesh, spin-polarised, 800 eV cutoff): 53 s on 16 vCPUs (AMD EPYC).", "Together these used 43 vCPU-minutes."]}}